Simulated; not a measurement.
{"formula": "Rh4Pt4Sn", "space_group": "I4/mmm", "property": "band gap", "method": {"name": "HSE06, without phonons or spin–orbit coupling", "program": "dft", "known_error": "In our tests HSE06 closed several narrow gaps, of up to 0.3 eV, and an optical one of 0.75 eV. A zero can also be false where the real crystal has a lower symmetry."}, "structure": {"cell": {"a": 8.331, "c": 3.888}, "sites": [["Rh", "8h", 0.3342, 0.3342, 0], ["Pt", "8i", 0.3308, 0, 0], ["Sn", "2a", 0, 0, 0]], "relaxed_in": "r²SCAN", "starting_structure": "a calculated one from the Alexandria database"}, "values": {"band_gap_eV": 0.0, "band_gap_with_spin_orbit_eV": null}, "ground_state": {"method": "r²SCAN", "program": "dft", "energy_above_hull_meV_per_atom": 38, "band_gap_eV": 0.0, "band_gap_with_spin_orbit_eV": 0.0, "magnetic_order": "none"}, "notes_on_the_results": {"notes": ["HSE06 with spin–orbit coupling wasn't run, since so plain a metal would have no gap with it either."]}, "run_times": {"this_property": ["HSE06 single point with band energies (9 atoms, 192 k-points, bands at 5 k-points): 36 s on 16 vCPUs (AMD EPYC)."]}}